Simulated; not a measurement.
{"formula": "C24H31KN4O16", "space_group": "P-1", "property": "relaxed structure and formation energy", "method": {"name": "r²SCAN+rVV10", "program": "dft", "known_error": "On molecular and organic crystals with hydrogen in our tests, none with a Hubbard U, it put 14 formation energies 0.1 eV per atom below their measured enthalpies, and made volumes 5% too small, on average. Its competing phases and elements may have used any of our builds. Put on one zero, their energies agreed within 0.13 meV per atom in nine of ten, but about one magnetic run in fifty ended in another state."}, "notes": ["The hull is built from a list of measured and predicted phases of these elements, in the same method. Most of those were relaxed by a learned potential and then loosely by DFT, which in a few left the potential's cell as it was.", "The formation energy leaves out zero-point energy, which matters with so much hydrogen.", "An organic compound can lie far above the hull and still keep, since its bonds change only over high barriers.", "The groups are judged by their atoms' distances, and leave out bonds to metals.", "A label such as C1 counts that element's sites, in the structure's order.", "The formation energy is relative to bcc K, graphite, O₂ molecules, N₂ molecules and H₂ molecules.", "Our list of phases has no other structure of this formula, so none was compared.", "The gap in r²SCAN+rVV10 is typically 20 to 30% too narrow, by our tests."], "structure": {"cell": {"a": 7.216, "b": 10.307, "c": 10.088, "alpha": 82.68, "beta": 71.61, "gamma": 85.05}, "sites": [["K", "1a", 0, 0, 0], ["C", "2i", 0.0394, 0.2919, 0.6156], ["C", "2i", 0.052, 0.1875, 0.5319], ["C", "2i", 0.1436, 0.722, 0.8007], ["C", "2i", 0.1476, 0.4021, 0.5646], ["C", "2i", 0.1648, 0.3141, 0.0311], ["C", "2i", 0.1796, 0.2053, 0.3915], ["C", "2i", 0.2612, 0.8274, 0.7008], ["C", "2i", 0.2767, 0.41, 0.4299], ["C", "2i", 0.2921, 0.312, 0.3424], ["C", "2i", 0.3527, 0.2433, 0.9579], ["C", "2i", 0.4227, 0.0187, 0.691], ["C", "2i", 0.4827, 0.1041, 0.7785], ["O", "2i", 0.0361, 0.2198, 0.1201], ["O", "2i", 0.0473, 0.9159, 0.4215], ["O", "2i", 0.1266, 0.8197, 0.1732], ["O", "2i", 0.1483, 0.6078, 0.1922], ["O", "2i", 0.311, 0.1606, 0.8695], ["O", "2i", 0.3279, 0.9091, 0.7782], ["O", "2i", 0.3628, 0.6147, 0.4489], ["O", "2i", 0.4595, 0.4883, 0.7265], ["N", "2i", 0.0869, 0.7127, 0.2408], ["N", "2i", 0.4006, 0.5188, 0.3809], ["H", "1b", 0, 0, 0.5], ["H", "2i", 0.0994, 0.3666, 0.9536], ["H", "2i", 0.1161, 0.6487, 0.74], ["H", "2i", 0.1365, 0.4779, 0.6317], ["H", "2i", 0.1919, 0.3865, 0.093], ["H", "2i", 0.1861, 0.1311, 0.323], ["H", "2i", 0.1699, 0.8862, 0.6445], ["H", "2i", 0.2233, 0.6727, 0.8709], ["H", "2i", 0.3228, 0.0751, 0.64], ["H", "2i", 0.3931, 0.3217, 0.2369], ["H", "2i", 0.3852, 0.7831, 0.6228], ["H", "2i", 0.4142, 0.1844, 0.0345], ["H", "2i", 0.4593, 0.3145, 0.8956], ["H", "2i", 0.4269, 0.819, 0.2907], ["H", "2i", 0.4301, 0.9533, 0.1607], ["H", "2i", 0.4476, 0.0137, 0.3914]], "relaxed_in": "r²SCAN+rVV10", "before_relaxation": {"source": "a measured one from the Crystallography Open Database", "space_group": "P-1", "cell": {"a": 7.487, "b": 10.316, "c": 10.677, "alpha": 83.63, "beta": 69.48, "gamma": 85.08}, "sites": [["K", "1a", 0, 0, 0], ["C", "2i", 0.0467, 0.2884, 0.6164], ["C", "2i", 0.0547, 0.1888, 0.533], ["C", "2i", 0.1467, 0.7306, 0.7942], ["C", "2i", 0.1507, 0.3985, 0.5694], ["C", "2i", 0.1547, 0.3107, 0.0396], ["C", "2i", 0.1731, 0.2108, 0.3987], ["C", "2i", 0.2587, 0.8377, 0.7027], ["C", "2i", 0.2683, 0.4108, 0.439], ["C", "2i", 0.2803, 0.3176, 0.352], ["C", "2i", 0.3376, 0.2438, 0.9642], ["C", "2i", 0.4175, 0.0273, 0.7004], ["C", "2i", 0.4716, 0.1068, 0.7872], ["O", "2i", 0.0312, 0.2146, 0.1258], ["O", "2i", 0.0448, 0.914, 0.4223], ["O", "2i", 0.1044, 0.8287, 0.1824], ["O", "2i", 0.1349, 0.6199, 0.1893], ["O", "2i", 0.3015, 0.1626, 0.8781], ["O", "2i", 0.318, 0.9181, 0.7794], ["O", "2i", 0.3536, 0.6143, 0.4618], ["O", "2i", 0.4853, 0.4784, 0.7186], ["N", "2i", 0.0717, 0.7207, 0.2419], ["N", "2i", 0.3853, 0.5243, 0.3905], ["H", "1b", 0, 0, 0.5], ["H", "2i", 0.0966, 0.356, 0.9778], ["H", "2i", 0.1269, 0.6653, 0.7423], ["H", "2i", 0.1406, 0.4633, 0.6259], ["H", "2i", 0.1767, 0.3743, 0.0923], ["H", "2i", 0.1787, 0.1501, 0.3391], ["H", "2i", 0.1806, 0.8893, 0.6579], ["H", "2i", 0.2156, 0.6888, 0.8509], ["H", "2i", 0.3365, 0.0798, 0.6585], ["H", "2i", 0.3605, 0.3277, 0.2629], ["H", "2i", 0.3694, 0.8011, 0.6349], ["H", "2i", 0.3899, 0.1918, 0.0258], ["H", "2i", 0.4291, 0.3075, 0.912], ["H", "2i", 0.447, 0.8247, 0.2671], ["H", "2i", 0.4587, 0.9476, 0.1635], ["H", "2i", 0.469, 0.0026, 0.3699]]}}, "values": {"formation_energy_eV_per_atom": -0.318, "energy_above_hull_meV_per_atom": 407, "cohesive_energy_eV_per_atom": 4.57, "band_gap_eV": 2.4, "gap_is_direct": true, "least_direct_gap_eV": 2.4, "density_g_per_cm3": 1.58, "volume_Å3_per_atom": 9.28, "magnetic_order": "none", "covalent_groups_of_non_metals_per_formula_unit": {"C6H4N2O5": 1, "C6H3N2O5": 1, "C12H24O6": 1}, "dimensions_of_bonding": 1, "is_polar": false, "nearest_neighbours_Å": {"C–H": 1.08, "O–H": 1.2, "O–N": 1.23, "C–O": 1.29, "C–C": 1.37, "K–O": 2.69}, "neighbours": {"K": "8 O at 2.69 to 2.88 Å [distorted KO₈ hexagonal bipyramid]", "C1 and C8": "2 C at 1.38 to 1.43 Å and 1 N at 1.43 to 1.44 Å", "C2": "1 O at 1.29 Å and 2 C at 1.42 and 1.43 Å", "C3, C5, C7, C10, C11 and C12": "2 H at 1.10 Å (108° apart), 1 O at 1.42 Å and 1 C at 1.50 Å (O–C–C 108 to 109°)", "C4, C6 and C9": "1 H at 1.08 Å and 2 C at 1.37 to 1.42 Å (C–C–C 119 to 122°)", "O1, O5 and O6": "2 C at 1.42 Å (112° apart) and 1 K at 2.77 to 2.88 Å", "O2": "1 H at 1.20 Å and 1 C at 1.29 Å", "O3": "1 N at 1.23 Å and 1 K at 2.69 Å", "O4, O7 and O8": "1 N at 1.23 to 1.24 Å", "N1 and N2": "2 O at 1.23 to 1.24 Å (123° apart) and 1 C at 1.43 to 1.44 Å", "H1": "2 O at 1.20 Å (180° apart)", "H2, H3, H4, H5, H6, H7, H8, H9, H10, H11, H12, H13, H14, H15 and H16": "1 C at 1.08 to 1.10 Å"}, "lowest_mixture_of_other_formulas": [{"formula": "(NH4)2CO3·H2O", "space_group": "Pnma", "share_of_atoms": 0.447, "formation_energy_eV_per_atom": -0.855, "structure_is_from": "OQMD"}, {"formula": "C", "share_of_atoms": 0.276}, {"formula": "H2O", "space_group": "R-3", "share_of_atoms": 0.197, "formation_energy_eV_per_atom": -1.067, "structure_is_from": "the Materials Project"}, {"formula": "KHCO3", "space_group": "P-1", "share_of_atoms": 0.079, "formation_energy_eV_per_atom": -1.664, "structure_is_from": "the Materials Project"}], "energy_above_that_mixture_meV_per_atom": 407}, "measured": ["Measured at 298 K: a = 7.487 Å, b = 10.316 Å, c = 10.677 Å, α = 83.63°, β = 69.48° and γ = 85.08° (Barnes and Weakley, Acta Crystallographica E, 2003; COD 2201805). The relaxed volume is 8.0% smaller. In the measured cell, the relaxed fractional coordinates put every atom but H within 0.21 Å of its measured place, and every H within 0.31 Å. A measured place of H is often rough, above all where it was found with X-rays, which hardly see H and put it too near the atom that it is bonded to."], "notes_on_the_results": {"notes": ["DFT reaches this structure both by itself and after a learned potential has taken the relaxation's first steps. No distortion of lower symmetry was looked for, except any that an order of spins or orbitals brings, so the crystal may be unstable against one.", "Its volume ends 8% smaller than in the measured structure from which it began. The calculation leaves out thermal and zero-point expansion.", "The strongest bonds, judged by their lengths, form chains, and the shortest contact between those is H–H at 2.16 Å. Between atoms other than H it is O–N at 2.93 Å.", "No moments survive from a start with parallel spins.", "The band gap is direct, at the zone-boundary point k = (0.5, 0.5, 0). Here k is in the reciprocal axes of the conventional cell."]}, "run_times": {"relaxation_and_ground_state": ["The learned potential PET-MAD, first guess at the structure, which DFT may not use (76 atoms): 59 s on 4 vCPUs (AMD EPYC).", "r²SCAN+rVV10 single point, 2 runs (76 atoms, 12 k-points, spin-polarised): 17 to 18 s each on 16 vCPUs (AMD EPYC).", "r²SCAN+rVV10 relaxation, 5 runs (76 atoms): from 13 s (18 k-points, 2 steps) to 45 s (12 k-points, 15 steps) on 16 vCPUs (AMD EPYC), summing to 2.2 min.", "r²SCAN+rVV10 single point with band energies, 3 runs (76 atoms, 18 k-points): from 15 s (bands at 15 k-points) to 32 s (bands at 62 k-points) on 16 vCPUs (AMD EPYC), summing to 66 s.", "Together these used 67 vCPU-minutes."]}}